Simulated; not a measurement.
{"what": "The least recoil energy that knocks NH₂ off a surface, as in sputtering and in the ion step of plasma atomic layer etching", "surface": "β-Si₃N₄(0001) with 6.0 NH₂ and 6.0 NH per nm²", "kick": "It's given to the group NH₂, led by its N, along the outward normal. All its atoms get the same velocity, whereas a real collision usually hits one. Of a recoil of the N alone, only 87% would be the motion of the group as a whole, so its threshold could be quite different.", "series": "Other records change the material, its ending, the modifier, its coverage, the kicked atoms or the angle.", "method": "Born–Oppenheimer molecular dynamics in plane-wave PAW DFT, with r²SCAN in VASP, a cutoff of 400 eV and no dipole correction. It has Γ alone, Gaussian smearing of 0.08 eV, whose free energy it follows, and the PAW files H, N and Si.", "search": "The kicked atoms are given one common velocity, and the rest start still, at 0 K. Velocity Verlet moves them on VASP's forces, with no thermostat and a time step that keeps each move under about 0.1 Å. As bonds stretch, the electrons are solved again from spin-polarised starts, and a lower state is taken. A trial near the threshold then goes back to about where that state became the lower. The energy that it still gains is added to the outward motion of the kicked atoms and their ligands. A trial ends once the leading atom has turned back, or has come clear, with whatever it carries, by 2.5 Å more than the covalent radii's sum and at least 4 Å, or by 0.8 Å less once it's over the whole slab and pulled by under 0.2 eV/Å. One that does neither in 1.6 ps or 700 steps, or that nears the slab's next image, counts as not leaving. One that is clear counts as leaving if it has energy to spare. That is its kinetic energy along the normal, less the binding that remains and the numerical drift of the total energy, of which a hot molecule, or one with atoms that weren't kicked, is charged only its rise's share. The binding comes from the slab and the fragment calculated apart, each neutral and as it stands. Kicks are tried until one that takes it off and one that doesn't lie within 6%. That assumes that a stronger kick never does less, which can fail where the atom runs into others or can take them with it. Where that seemed likely, a weaker kick was tried too.", "limits": "This is one site and one direction, and counts only the first flight. What leaves is taken to be neutral, and the electrons stay in their lowest state that was found. Their total spin is free to change, which a real flight may be too quick for, and would then cost more. There are no vibrations, which would spread the threshold, and no spin–orbit coupling, which would lower it for a heavy open-shell atom. It isn't the ion energy at which sputtering begins, since an ion passes on only part of its energy, and that has to be turned outwards.", "check_against_measurements": "Three thresholds in r²SCAN were checked against electron-beam damage. A threshold's largest part is the energy to free an atom, which was checked by 24 elements' cohesive energies, without zero-point or spin–orbit terms. In r²SCAN those are a mean of 0.36 eV (6%) off, and the differences between elements 0.51 eV (25%), of which 94% have the right sign. The three thresholds meet the marks that were set beforehand, and those differences miss theirs, of 20%. Neither check has a surface of this sort, so it's unchecked.", "slab": "H₄₅N₆₉Si₄₅, over 150 Å². The slab was cut from the bulk crystal, with five atomic planes. Its lowest layers are held at the bulk's places, and their cut bonds are capped with H. Its top was annealed with the learned potential PET-MAD-S 1.6, and r²SCAN+rVV10 then chose among several forms. The crystal's own narrow channels run straight through the slab, to its held back. Its lattice is r²SCAN+rVV10's, from our DFT code. Its free atoms were relaxed in r²SCAN in VASP, to a largest force of 0.04 eV/Å.", "threshold_in_r²SCAN": {"eV": 5.43, "between_eV": [5.282, 5.573], "found": "as the middle of those two kicks, to within 2.7%", "the_N_leaves_just_above_it_as": "NH₂", "ratio_to_the_frozen_removal_energy": 1.13}, "the_kicked_atoms": {"about": "In r²SCAN, before the kick. Bonds are judged by distance, up to 1.25 times the covalent radii's sum, but none is counted between a compound's cations, and only one for an H on a non-metal. Bader's charges scatter by about 0.1 e between like atoms.", "kicked_mass_Da": 16.0, "depth_of_the_N_under_the_highest_atom_Å": 0.86, "bonds_to_the_rest_Å": {"N–Si": [1.73]}, "bonds_within_the_group_Å": {"N–H": [1.01, 1.01]}, "Bader_charges_e": {"the_kicked_N": -1.65, "the_whole_group": -0.77, "mean_of_the_atoms_that_hold_it": {"Si": 3.08}}, "the_slab's_gap_on_these_k_points_eV": 4.03}, "frozen_removal_energy": {"about": "The energy to take the kicked atoms far away with every atom frozen, theirs and the slab's, as single points on the r²SCAN structure. The slab and the free atoms are each neutral, and each the lowest that a few starting spins led to. The other methods start from r²SCAN's electronic states, and only rVV10 has long-range dispersion. Nothing relaxes, so it's more than a desorption energy.", "eV": {"r²SCAN": 4.78, "r²SCAN+rVV10": 4.91, "PBEsol": 5.15, "RPBE": 4.37, "HSE06": 4.82}, "the_methods": "agree that it costs energy", "spread_eV": 0.78, "spread_%_of_r²SCAN's": 16.3, "moments_in_r²SCAN_μB": {"free NH₂": 1, "the slab that is left": 1.0}}, "trials_in_r²SCAN": [{"kick_eV": 5.282, "outcome": "the N turned back", "after_fs": 168, "steps_calculated": 125, "highest_rise_of_the_group's_centre_Å": 2.5, "gained_by_changes_of_spin_state_eV": 0.02, "drift_of_the_total_energy_%_of_the_kick": 2.2}, {"kick_eV": 5.573, "outcome": "NH₂ leaves", "after_fs": 97, "steps_calculated": 74, "highest_rise_of_the_group's_centre_Å": 3.05, "kinetic_energy_along_the_normal_eV": 0.22, "binding_that_remains_eV": 0.12, "spare_eV": 0.01, "gained_by_changes_of_spin_state_eV": 0.03, "drift_of_the_total_energy_%_of_the_kick": 1.7}, {"kick_eV": 5.88, "outcome": "NH₂ leaves", "after_fs": 98, "steps_calculated": 75, "highest_rise_of_the_group's_centre_Å": 3.62, "kinetic_energy_along_the_normal_eV": 0.53, "binding_that_remains_eV": 0.05, "spare_eV": 0.38, "gained_by_changes_of_spin_state_eV": 0.01, "drift_of_the_total_energy_%_of_the_kick": 1.7}, {"kick_eV": 6.995, "outcome": "NH₂ leaves", "after_fs": 52, "steps_calculated": 40, "highest_rise_of_the_group's_centre_Å": 2.97, "kinetic_energy_along_the_normal_eV": 1.69, "binding_that_remains_eV": 0.08, "spare_eV": 1.54, "gained_by_changes_of_spin_state_eV": 0.1, "drift_of_the_total_energy_%_of_the_kick": 1.1}], "the_slowest_flight_that_left": {"about": "In r²SCAN, after the kick of 5.573 eV. The rise, the kinetic energy and the pull are along the normal, for the centre of mass of the kicked atoms with any ligands that hung on them, less any that have broken away. Their moment is that within the PAW spheres, which hold only part of it.", "columns": ["fs", "rise_Å", "kinetic_energy_eV", "the_cell's_potential_energy_eV", "pull_back_eV_per_Å", "moment_μB"], "rows": [[6.61, 0.51, 4.21, 1.32, 3.86, 0.0], [14.99, 1.03, 2.3, 2.9, 3.29, 0.0], [26.63, 1.53, 0.96, 4.08, 2.1, 0.0], [44.63, 2.03, 0.49, 4.73, 0.43, 0.53], [67.13, 2.52, 0.32, 4.75, 0.29, 0.54], [95.63, 3.02, 0.22, 4.89, 0.1, 0.55]], "hardest_pull_eV_per_Å": 3.94, "at_a_rise_of_Å": 0.59, "as_NH₂_comes_clear": {"angle_from_the_normal_deg": 42, "kinetic_energy_of_its_sideways_motion_eV": 0.18, "kinetic_energy_of_its_rotation_and_vibration_eV": 0.05, "kinetic_energy_of_the_slab_eV": 0.33, "largest_move_of_an_atom_of_the_slab_Å": 0.29}}, "tests_of_the_method": {"The frozen removal energy in r²SCAN on a shifted 2×2 mesh": {"eV": 4.78, "difference_eV": 0.0, "difference_%": 0.0}}, "structure": {"about": "In Å, with atoms counted from 0.", "cell": [[13.158, 0.0, 0.0], [-6.579, 11.395, 0.0], [0.0, 0.0, 23.3]], "symbols": ["Si", "Si", "Si", "Si", "Si", "Si", "Si", "Si", "Si", "N", "N", "N", "N", "N", "N", "N", "N", "N", "N", "N", "N", "Si", "Si", "Si", "Si", "Si", "Si", "Si", "Si", "Si", "N", "N", "N", "N", "N", "N", "N", "N", "N", "N", "N", "N", "Si", "Si", "Si", "Si", "Si", "Si", "Si", "Si", "Si", "N", "N", "N", "N", "N", "N", "N", "N", "N", "N", "N", "N", "Si", "Si", "Si", "Si", "Si", "Si", "Si", "Si", "Si", "N", "N", "N", "N", "N", "N", "N", "N", "N", "N", "N", "N", "Si", "Si", "Si", "Si", "Si", "Si", "Si", "Si", "Si", "N", "N", "N", "N", "N", "N", "N", "N", "N", "N", "N", "N", "H", "H", "H", "H", "H", "H", "H", "H", "H", "H", "H", "H", "H", "H", "H", "H", "H", "H", "H", "H", "H", "H", "H", "H", "H", "H", "H", "N", "N", "N", "H", "H", "H", "H", "H", "H", "N", "N", "N", "H", "H", "H", "H", "H", "H", "N", "N", "N", "H", "H", "H", "H", "H", "H"], "positions": [[1.52, 2.207, 3.197], [1.52, 9.804, 3.197], [8.099, 6.006, 3.197], [3.908, 4.011, 3.197], [10.487, 0.212, 3.197], [-2.672, 7.809, 3.197], [1.152, 5.177, 3.197], [7.731, 1.378, 3.197], [7.731, 8.975, 3.197], [2.193, 3.798, 3.197], [8.772, 0.0, 3.197], [-4.386, 7.597, 3.197], [-0.203, 9.989, 3.197], [6.376, 6.19, 3.197], [-0.203, 2.392, 3.197], [4.609, 2.426, 3.197], [4.609, 10.023, 3.197], [-1.97, 6.225, 3.197], [-4.406, 10.375, 3.197], [2.173, 6.577, 3.197], [8.752, 2.779, 3.197], [5.059, 1.591, 4.649], [5.059, 9.188, 4.649], [-1.52, 5.39, 4.649], [-3.908, 11.183, 4.649], [2.672, 7.384, 4.649], [9.251, 3.586, 4.649], [-1.152, 10.017, 4.649], [5.427, 6.218, 4.649], [-1.152, 2.42, 4.649], [4.386, 0.0, 4.649], [4.386, 7.597, 4.649], [-2.193, 3.798, 4.649], [0.203, 5.205, 4.649], [6.782, 1.406, 4.649], [6.782, 9.003, 4.649], [1.97, 1.372, 4.649], [1.97, 8.969, 4.649], [8.549, 5.171, 4.649], [4.406, 4.818, 4.649], [10.985, 1.02, 4.649], [-2.173, 8.617, 4.649], [1.506, 2.208, 6.103], [1.506, 9.805, 6.103], [8.085, 6.007, 6.103], [3.914, 3.998, 6.103], [10.493, 0.2, 6.103], [-2.665, 7.797, 6.103], [1.159, 5.189, 6.103], [7.739, 1.391, 6.103], [7.738, 8.988, 6.103], [2.193, 3.798, 6.131], [8.772, 0.0, 6.131], [-4.386, 7.597, 6.131], [-0.22, 9.988, 6.094], [6.359, 6.189, 6.094], [-0.22, 2.391, 6.094], [4.618, 2.413, 6.094], [4.618, 10.01, 6.094], [-1.961, 6.211, 6.094], [-4.399, 10.39, 6.094], [2.18, 6.592, 6.094], [8.759, 2.793, 6.094], [5.076, 1.587, 7.557], [5.075, 9.183, 7.557], [-1.504, 5.385, 7.557], [-3.912, 11.199, 7.557], [2.667, 7.4, 7.557], [9.246, 3.602, 7.557], [-1.163, 10.005, 7.557], [5.415, 6.206, 7.557], [-1.164, 2.408, 7.557], [4.386, 0.0, 7.648], [4.386, 7.597, 7.648], [-2.193, 3.799, 7.648], [0.216, 5.219, 7.556], [6.795, 1.42, 7.556], [6.795, 9.017, 7.556], [1.952, 1.376, 7.556], [1.952, 8.973, 7.556], [8.531, 5.175, 7.556], [4.412, 4.8, 7.556], [10.991, 1.002, 7.556], [-2.167, 8.599, 7.556], [1.537, 2.21, 9.019], [1.537, 9.806, 9.02], [8.116, 6.008, 9.02], [3.897, 4.025, 9.02], [10.476, 0.227, 9.019], [-2.682, 7.824, 9.02], [1.144, 5.161, 9.02], [7.724, 1.363, 9.02], [7.724, 8.959, 9.02], [2.193, 3.798, 9.183], [8.772, 0.0, 9.183], [-4.386, 7.597, 9.183], [-0.157, 10.015, 8.937], [6.422, 6.217, 8.937], [-0.157, 2.419, 8.937], [4.563, 2.453, 8.937], [4.563, 10.05, 8.937], [-2.016, 6.252, 8.937], [-4.406, 10.322, 8.937], [2.173, 6.524, 8.937], [8.752, 2.726, 8.937], [4.546, 1.866, 2.36], [4.546, 9.463, 2.36], [-2.033, 5.664, 2.36], [-3.89, 10.602, 2.359], [2.69, 6.803, 2.359], [9.268, 3.005, 2.359], [-0.657, 10.323, 2.36], [5.922, 6.525, 2.36], [-0.657, 2.727, 2.36], [1.971, 1.461, 2.0], [1.971, 9.058, 2.0], [8.55, 5.26, 2.0], [4.328, 4.775, 2.0], [10.907, 0.976, 2.0], [-2.251, 8.573, 2.0], [0.28, 5.159, 2.0], [6.859, 1.361, 2.0], [6.859, 8.958, 2.0], [4.143, 1.818, 9.621], [4.144, 9.415, 9.621], [-2.435, 5.617, 9.621], [-3.647, 10.276, 9.621], [2.932, 6.479, 9.622], [9.511, 2.68, 9.622], [-0.497, 10.695, 9.622], [6.082, 6.897, 9.621], [-0.497, 3.1, 9.621], [2.097, 1.377, 10.426], [2.098, 8.975, 10.426], [8.677, 5.177, 10.426], [2.03, 1.912, 11.285], [2.033, 9.511, 11.284], [8.616, 5.714, 11.284], [1.785, 0.422, 10.558], [1.785, 8.02, 10.561], [8.363, 4.223, 10.563], [4.338, 4.926, 10.426], [10.917, 1.128, 10.426], [-2.243, 8.725, 10.426], [-2.677, 8.403, 11.284], [3.908, 4.6, 11.285], [10.489, 0.801, 11.285], [5.321, 5.133, 10.559], [11.9, 1.337, 10.557], [-1.26, 8.931, 10.562], [0.144, 5.091, 10.426], [6.723, 1.293, 10.426], [6.723, 8.889, 10.426], [0.641, 4.88, 11.285], [7.221, 1.083, 11.285], [7.219, 8.676, 11.284], [-0.526, 5.839, 10.561], [6.052, 2.04, 10.559], [6.053, 9.637, 10.561]], "held_atoms": [0, 1, 2, 3, 4, 5, 6, 7, 8, 9, 10, 11, 12, 13, 14, 15, 16, 17, 18, 19, 20, 21, 22, 23, 24, 25, 26, 27, 28, 29, 30, 31, 32, 33, 34, 35, 36, 37, 38, 39, 40, 41, 105, 106, 107, 108, 109, 110, 111, 112, 113, 114, 115, 116, 117, 118, 119, 120, 121, 122], "kicked_atoms": [132, 135, 138], "direction_of_the_kick": [0, 0, 1], "moves_of_over_0.2_Å_by_the_end_of_the_trial_at_5.573_eV": {"H 126": [-0.15, 0.21, 0.12], "N 132": [-0.53, 1.08, 3.07], "H 135": [-1.32, 0.95, 2.63], "H 138": [-0.36, 1.03, 3.15], "H 148": [-0.08, -0.14, 0.21], "H 157": [0.14, 0.06, 0.15]}}, "run_times": ["r²SCAN relaxation in VASP (159 atoms): 270 s on 32 vCPUs (AMD EPYC).", "single point in VASP (r²SCAN), 7 runs (156 to 159 atoms): 69 to 372 s each on 32 vCPUs (AMD EPYC, Intel Xeon).", "single points of a free atom or molecule in VASP, in several spin states (r²SCAN), 4 runs (3 atoms): 34 to 43 s each on 16 vCPUs (AMD EPYC, Intel Xeon).", "a leg of a r²SCAN trajectory in VASP, 7 runs (159 atoms): 2,421 to 4,538 s each on 32 vCPUs (AMD EPYC, Intel Xeon).", "single points in VASP (r²SCAN, r²SCAN+rVV10, PBEsol, RPBE), 2 runs (156 to 159 atoms): 149 to 203 s each on 32 vCPUs (AMD EPYC, Intel Xeon).", "single points of a free atom or molecule in VASP, in several spin states (r²SCAN, r²SCAN+rVV10, PBEsol, RPBE) (3 atoms): 81 s on 16 vCPUs (AMD EPYC).", "r²SCAN single point in VASP, with Bader's charges by critic2 (159 atoms): 172 s on 32 vCPUs (Intel Xeon).", "single points in VASP (r²SCAN, HSE06), 2 runs (156 to 159 atoms): 1,297 to 1,325 s each on 32 vCPUs (AMD EPYC, Intel Xeon).", "single points of a free atom or molecule in VASP, in several spin states (r²SCAN, HSE06) (3 atoms): 63 s on 16 vCPUs (AMD EPYC)."]}